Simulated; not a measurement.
{"formula": "SrCa3Sn4O12", "space_group": "Pm", "property": "effective masses", "method": {"name": "r²SCAN without spin–orbit coupling or phonons, as the bare bands' conductivity masses, averaged over each edge's carriers at 300 K", "program": "The DFT code and BoltzTraP2 26.3.1", "known_error": "We have no test on bands as narrow as its holes', whose masses depend strongly on the functional, and whose real carriers often hop as small polarons, while in our tests the electrons' masses of 12 semiconductors were 8% off HSE06's."}, "notes": ["A carrier's mass is the harmonic mean over directions.", "The distance to the next band is the least at one k-point, among the states within 0.1 eV of the edge.", "Coordinates of k are in the reciprocal axes of the conventional cell.", "The remaining notes are on the crystal's structure and ground state.", "The gap in r²SCAN is typically 20 to 30% too narrow, by our tests."], "structure": {"cell": {"a": 5.567, "b": 7.949, "c": 5.7, "beta": 90.04}, "sites": [["Sr", "1a", -0.0007, 0, 0.0026], ["Ca", "1a", 0.474, 0, 0.4919], ["Ca", "1b", 0.5001, 0.5, 0.5897], ["Ca", "1b", 0.9777, 0.5, 0.0977], ["Sn", "2c", 0.4888, 0.2528, 0.0423], ["Sn", "2c", 0.9898, 0.252, 0.5448], ["O", "1a", 0.5668, 0, 0.0809], ["O", "1a", 0.8897, 0, 0.561], ["O", "1b", 0.0889, 0.5, 0.5109], ["O", "1b", 0.3877, 0.5, 1.0008], ["O", "2c", 0.1962, 0.2086, 0.2527], ["O", "2c", 0.2927, 0.1997, 0.7427], ["O", "2c", 0.6938, 0.305, 0.3367], ["O", "2c", 0.7903, 0.3024, 0.8414]], "relaxed_in": "r²SCAN", "starting_structure": "a calculated one from the Materials Project"}, "values": {"electron_mass_mₑ": 0.41, "electron_masses_by_direction_mₑ": {"at 2° from c": 0.38, "along b": 0.42, "at 2° from the normal to the bc plane": 0.45}, "electron_density_of_states_mass_mₑ": 0.41, "effective_density_of_conduction_states_at_300_K_per_cm3": 6.5e+18, "conduction_bottom_at": "Γ", "distance_to_the_next_conduction_band_eV": 2.56, "hole_mass_mₑ": 3.6, "hole_masses_by_direction_mₑ": {"at 7° from [10−1]": 2.6, "along b": 3.7, "at 6° from [101]": 5.2}, "hole_density_of_states_mass_mₑ": 4.0, "effective_density_of_valence_states_at_300_K_per_cm3": 2e+20, "valence_top_at": "zone-boundary point k = (0.5, 0, −0.5)", "distance_to_the_next_valence_band_eV": 0.04}, "ground_state": {"method": "r²SCAN", "program": "dft", "energy_above_hull_meV_per_atom": 8, "magnetic_order": "none"}, "run_times": {"this_property": ["r²SCAN single point with band energies, 6 runs (20 atoms, 36 k-points): from 17 s (bands at 76 k-points) to 68 s (bands at 295 k-points) on 16 vCPUs, summing to 4.0 min.", "BoltzTraP2, band interpolation and Boltzmann transport (20 atoms, 10 bands, 686 irreducible k-points): 28 s on 4 vCPUs (Intel Xeon).", "Together these used 65 vCPU-minutes."]}}